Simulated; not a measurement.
{"formula": "BaCaAs2", "space_group": "P-62m", "property": "relaxed structure and formation energy", "method": {"name": "r²SCAN+rVV10", "program": "dft"}, "notes": ["A learned potential took the relaxation's first steps, and DFT finished it. No distortion of lower symmetry was looked for, except any that an order of spins or orbitals brings, so the crystal may be unstable against one.", "The hull is built from a list of measured and predicted phases of these elements, in the same method. Most of those were relaxed by a learned potential and then loosely by DFT, which in a few left the potential's cell as it was.", "A label such as As1 counts that element's sites, in the structure's order.", "The formation energy is relative to bcc Ba, fcc Ca and grey As."], "caution": "Some of these results are doubtful; see the notes after them.", "values": {"formation_energy_eV_per_atom": -1.264, "energy_above_hull_meV_per_atom": 36, "cohesive_energy_eV_per_atom": 3.9, "band_gap_eV": 0.22, "gap_is_direct": false, "least_direct_gap_eV": 0.57, "density_g_per_cm3": 4.38, "volume_Å3_per_atom": 30.99, "magnetic_order": "none", "dimensions_of_bonding": 3, "is_polar": false, "nearest_neighbours_Å": {"As–As": 2.46, "Ca–As": 3.08, "Ba–As": 3.24}, "neighbours": {"Ba": "6 As (2 at 3.24 and 4 at 3.28 Å) [distorted BaAs₆ trigonal prism]", "Ca": "6 As (4 at 3.08 and 2 at 3.18 Å)", "As1": "1 As at 2.65 Å, 3 Ca at 3.18 Å and 3 Ba at 3.24 Å", "As2": "1 As at 2.46 Å, 3 Ca at 3.08 Å and 3 Ba at 3.28 Å"}, "lowest_mixture_of_other_formulas": [{"formula": "Ca5As4", "space_group": "Cmce", "share_of_atoms": 0.45, "formation_energy_eV_per_atom": -1.366, "structure_is_by_analogy": true}, {"formula": "Ba3As4", "space_group": "Fdd2", "share_of_atoms": 0.438, "formation_energy_eV_per_atom": -1.213, "structure_is_by_analogy": true}, {"formula": "Ba5As4", "space_group": "Cmce", "share_of_atoms": 0.113, "formation_energy_eV_per_atom": -1.375, "structure_is_by_analogy": true}], "energy_above_that_mixture_meV_per_atom": 36}, "structure": {"cell": {"a": 8.212, "c": 6.367}, "sites": [["Ba", "3f", 0.3598, 0, 0], ["Ca", "3g", 0.6858, 0, 0.5], ["As", "2e", 0, 0, 0.2081], ["As", "4h", "1/3", "2/3", 0.3069]], "relaxed_in": "r²SCAN+rVV10", "before_relaxation": {"source": "a calculated one from the Open Quantum Materials Database", "space_group": "P-62m", "cell": {"a": 8.303, "c": 6.388}, "sites": [["Ba", "3f", 0.3577, 0, 0], ["Ca", "3g", 0.6833, 0, 0.5], ["As", "2e", 0, 0, 0.2109], ["As", "4h", "1/3", "2/3", 0.3049]]}}, "notes_on_the_results": {"notes": ["With a gap as narrow as this crystal's, r²SCAN+rVV10 can put the wrong valley lowest, as it does in Ge.", "Through its 6 As, Ba shares edges with 6 Ba and 6 Ca, and corners with 6 Ca. Through its 6 As, Ca shares edges with 6 Ba and 6 Ca, and corners with 6 Ba.", "Another structure of this formula, one from OQMD in space group P-6m2, lies 34 meV per atom below the crystal. That structure has a formation energy of −1.298 eV per atom and 31.0 Å³ per atom, and is listed with 4 atoms in its primitive cell. On its own mesh of k-points, that structure's gap is 0.2 eV in r²SCAN+rVV10 (a full calculation, which looks between those k-points, may find it up to 1 eV narrower, or closed).", "No moments survive from a start with parallel spins.", "The band gap is indirect, from Γ to A. The least direct gap lies at H.", "In r²SCAN+rVV10, a gap as narrow as this crystal's is often half the real one, or less."], "on_the_method": {"known_error": "On compounds with a large volume per atom in our tests, it missed measured formation enthalpies by 0.06 eV per atom and volumes by 1.7% on average. Its competing phases and elements may have used any of our builds. Put on one zero, their energies agreed within 0.13 meV per atom in nine of ten, but about one magnetic run in fifty ended in another state."}}, "run_times": {"relaxation_and_ground_state": ["The learned potential PET-MAD, first guess at the structure, which DFT may not use (12 atoms): 13 s on 4 vCPUs (Intel Xeon).", "r²SCAN+rVV10 single point, 2 runs (12 atoms): 25 s (36 k-points, spin-polarised) and 26 s (150 k-points) on 4 vCPUs (AMD EPYC).", "r²SCAN+rVV10 relaxation (12 atoms, 80 k-points, 5 steps): 13 s on 16 vCPUs (AMD EPYC).", "r²SCAN+rVV10 single point with band energies (12 atoms, 80 k-points, bands at 64 k-points): 14 s on 16 vCPUs (AMD EPYC).", "r²SCAN+rVV10 single point with band energies (12 atoms, 80 k-points, bands at 21 k-points): 30 s on 4 vCPUs (AMD EPYC).", "Together these used 13 vCPU-minutes."]}}